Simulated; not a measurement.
{"formula": "ZnTiO3", "space_group": "P-1", "property": "orbital make-up of the electronic states", "method": {"name": "r²SCAN, with Löwdin's projections of the states", "program": "our DFT code", "known_error": "In our tests on 61 crystals, our DFT code and VASP agreed within 0.05 eV on a centre and 1 point on a share nine times in ten, but another choice of orbitals often changes a share by 10 to 60% of itself, and typically moves a centre by 0.1 eV, or by 0.3 for an early metal's d and 0.7 for a metal's p."}, "notes": ["Our DFT code projects the states on free atoms' orbitals, made orthogonal by Löwdin's method, and our own script averages over energy, so counts and shares are approximate.", "A shell's centre is the mean energy of the middle 80% of its filled states, over all its element's atoms, and its marks are the means around their 10% and 90% points. Its count includes its share of the bonds, so a formally empty shell has one too.", "What a shell has below the lowest energy that is counted, as in the 2s bands of N, O and F, is left out, so its count can be short.", "In our tests against measurement (in arXiv:1505.05245 and arXiv:2007.11150), r²SCAN put the d states of Zn and Cd 1.6 to 3.2 eV too high.", "Energies are from the valence-band top, and states are counted down to −12 eV, or −17 for Zn 3d. A shell may have gaps between its marks, so its centre is a mean and needn't be a level. Weight in a distant band can pull a mark far out, and the centre too.", "The shares of the highest filled and the lowest empty state are means over any states that are degenerate with them. Those within 0.3 eV can differ, since a flatter band nearby can outweigh that state.", "The rest of the states lies in shells that aren't named, such as most elements' outer s, or in no orbital, as between the atoms. Most metals' empty p shells aren't projected on, so their neighbours' counts and shares take in part of that weight.", "The remaining notes are on the crystal's structure and ground state.", "In a wide-gap oxide of Ti, V, Nb, Ta, Mo or W, the gap in r²SCAN is typically 0 to 15% below the measured edge of absorption, by our tests."], "structure": {"cell": {"a": 5.492, "b": 5.459, "c": 5.725, "alpha": 67.99, "beta": 65.25, "gamma": 70.11}, "sites": [["Zn", "2i", 0.0532, 0.4194, 0.2556], ["Ti", "2i", 0.2517, 0.9081, 0.0815], ["O", "2i", 0.0456, 0.7708, 0.9583], ["O", "2i", 0.1978, 0.6547, 0.3881], ["O", "2i", 0.3953, 0.1533, 0.1518]], "relaxed_in": "r²SCAN", "starting_structure": "a calculated one from the Alexandria database"}, "values": {"filled_shells": {"Zn 3d": {"electrons_per_atom": 9.9, "centre_eV": -4.15, "lower_mark_eV": -5.0, "upper_mark_eV": -1.7}, "Ti 3d": {"electrons_per_atom": 2.0, "centre_eV": -2.81, "lower_mark_eV": -4.9, "upper_mark_eV": -1.0}, "O 2p": {"electrons_per_atom": 5.0, "centre_eV": -2.21, "lower_mark_eV": -4.8, "upper_mark_eV": -0.4}}, "shares_within_0.3_eV_of_the_valence_band_top_percent": {"O 2p": 83, "Zn 3d": 12, "Ti 3d": 3, "the rest": 2}, "shares_within_0.3_eV_of_the_conduction_band_bottom_percent": {"Ti 3d": 83, "O 2p": 11, "the rest": 6}, "shares_of_the_highest_filled_state_percent": {"O 2p": 83, "Zn 3d": 14, "Ti 3d": 2, "the rest": 2}, "shares_of_the_lowest_empty_state_percent": {"Ti 3d": 81, "O 2p": 8, "the rest": 10}}, "ground_state": {"method": "r²SCAN", "program": "our DFT code", "energy_above_hull_meV_per_atom": 135, "magnetic_order": "none"}, "notes_on_the_results": {"notes": ["The remaining notes are on the crystal's structure and ground state.", "Another structure of this formula, one from the Materials Project in space group R-3, lies 126 meV per atom below the crystal."]}, "run_times": {"this_property": ["Our DFT code, r²SCAN single point with density of states (10 atoms, 5×5×5 k-mesh, 1,452-point k-mesh for the density of states): 31 s on 16 vCPUs (AMD EPYC)."]}}